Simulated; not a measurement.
{"formula": "Sr3Pt3Zn", "space_group": "Cmcm", "property": "Bader charges", "method": {"name": "r²SCAN, with Bader's analysis of the density", "program": "our DFT code", "known_error": "In our tests on over 100 crystals, our DFT code's and VASP's mean charges of an element differed by 0.01 e in the median, and by about 0.3 e at most, in perchlorates, where our DFT code's match a calculation with all the electrons."}, "notes": ["Sites are numbered by element in the order of the structure's list, and are given only where an element's atoms differ by 0.05 e or more.", "A Bader charge is not an oxidation state: in a salt it's usually smaller, and in an alloy it also counts how the atoms share the space.", "Our own script averages the atoms' charges, and gives any maximum of the density on a bond between two like atoms of a non-metal or metalloid to those atoms.", "Electrons between the atoms, as in an electride, count as an atom's unless the density has a maximum there.", "The values leave out spin–orbit coupling."], "values": {"mean_charges_e": {"Sr": 1.33, "Pt": -1.37, "Zn": 0.12}, "charges_of_unlike_sites_e": {"Pt1": -1.51, "Pt2": -1.3}, "mean_basin_volumes_Å3": {"Sr": 19.8, "Pt": 31.0, "Zn": 19.3}}, "structure": {"cell": {"a": 4.371, "b": 10.954, "c": 14.32}, "sites": [["Sr", "4c", 0, -0.0005, 0.25], ["Sr", "8f", 0, 0.2818, 0.1051], ["Pt", "4c", 0, 0.6945, 0.25], ["Pt", "8f", 0, 0.4279, 0.5826], ["Zn", "4a", 0, 0, 0]], "relaxed_in": "r²SCAN", "starting_structure": "a calculated one from the Alexandria database"}, "ground_state": {"method": "r²SCAN", "program": "our DFT code", "energy_above_hull_meV_per_atom": 4, "magnetic_order": "none"}, "run_times": {"this_property": ["Our DFT code, r²SCAN single point with Bader charges (14 atoms, 288 k-points): 16 s on 16 vCPUs (AMD EPYC)."]}}